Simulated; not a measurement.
{"formula": "TlCuPuS3", "space_group": "Cmcm", "property": "electric field gradients and quadrupole couplings", "method": {"name": "r²SCAN", "program": "dft", "known_error": "In our tests on 74 crystals, none a known magnet or with a U, 83 quadrupole couplings lay typically 10% from the measured ones, but small ones can be far off, and in four salts with nearly degenerate d orbitals Fe's Mössbauer splittings were mostly 1.6 to 3 times too large."}, "notes": ["The gradients are for atoms at rest. Vzz is the tensor's principal value of largest size. A coupling is the size of eQVzz/h, for the isotope's tabulated quadrupole moment Q (Stone, IAEA, INDC(NDS)-0833, 2021). A site's number counts its element's sites in the structure's order.", "Spin–orbit coupling is left out, which can move the gradients at and beside Tl and Pu. In our tests it moved some heavy elements' by next to nothing, and Bi's in Bi₂Se₃ by over half.", "We haven't compared a gradient at Tl with measurement, so the known error doesn't cover it.", "The gradients are those of the magnetic state, whose order, uneven filling of the orbitals or slight distortion can give a site a gradient or an asymmetry that the structure's symmetry forbids. Where it makes a site's atoms differ, the largest is given. An NQR line leaves out the hyperfine field of that order, which would split it.", "The remaining notes are on the crystal's structure and ground state.", "A partly filled 5f shell has several states in r²SCAN, and a calculation can end in one that is up to 0.1 eV per atom above the lowest, with another gap and another ranking of the magnetic orders.", "r²SCAN puts the filled 5f levels of plutonium too high and the empty ones too low, so the real gap may be much wider than r²SCAN's.", "r²SCAN can choose the wrong magnetic order, or give one to a crystal that really has none."], "caution": "Some of these results are doubtful; see the notes after them.", "values": {"sites": {"Tl": {"Vzz_1e21_V_per_m2": 3.37, "asymmetry": 0.83}, "Cu": {"Vzz_1e21_V_per_m2": -0.89, "asymmetry": 0.67, "Vzz_axis": "along c", "isotope": "63Cu", "quadrupole_coupling_size_MHz": 4.72, "highest_NQR_line_MHz": 2.53}, "Pu": {"Vzz_1e21_V_per_m2": null}, "S1": {"Vzz_1e21_V_per_m2": 5.42, "asymmetry": 0.72, "isotope": "33S", "quadrupole_coupling_size_MHz": 9.09, "highest_NQR_line_MHz": 4.92}, "S2": {"Vzz_1e21_V_per_m2": 3.68, "asymmetry": 0.49, "isotope": "33S", "quadrupole_coupling_size_MHz": 6.18, "highest_NQR_line_MHz": 3.21}}}, "structure": {"cell": {"a": 3.986, "b": 13.914, "c": 10.329}, "sites": [["Tl", "4c", 0, 0.2558, 0.25], ["Cu", "4c", 0, 0.5366, 0.25], ["Pu", "4a", 0, 0, 0], ["S", "4c", 0, 0.9416, 0.25], ["S", "8f", 0, 0.3774, 0.5615]], "relaxed_in": "r²SCAN", "starting_structure": "a calculated one from the Open Quantum Materials Database"}, "ground_state": {"method": "r²SCAN", "program": "dft", "energy_above_hull_meV_per_atom": 0, "magnetic_order": "ferromagnetic", "kind_of_order_is_decided_in_this_method": false}, "notes_on_the_results": {"notes": ["In 10²¹ V/m², Vzz comes out as −23.6 (asymmetry 0.54) at Pu. That isn't given as a value, since the f shell may be partly filled, and this calculation can't be relied on for which of its orbitals are filled.", "By Löwdin's projections, Cu's d orbitals hold 9.69 electrons, and dxy + dx²−y² − (dxz + dyz)/2 − dz² is +0.06, with z along the axis of Vzz. These counts move charge from anions to cations, so they compare only between sites with like neighbours, and to about 0.03 electron. A positive imbalance makes Vzz more positive, but uneven p orbitals, which aren't counted, often outweigh it.", "Where the asymmetry is near 1, Vzz's sign and axis say little.", "The remaining notes are on the crystal's structure and ground state.", "The ground state's moments on plutonium are the spins alone, without the orbital moments that spin–orbit coupling brings. The real moments on plutonium, and their order, may be quite different, or they may vanish.", "The magnetic order is undecided, since the lowest states are too close to rank with confidence."]}, "run_times": {"this_property": ["r²SCAN single point with electric field gradients (12 atoms, 144 k-points, spin-polarised): 27 s on 16 vCPUs (AMD EPYC).", "r²SCAN single point (12 atoms, 144 k-points, spin-polarised): 25 s on 16 vCPUs (AMD EPYC).", "Together these used 14 vCPU-minutes."]}}